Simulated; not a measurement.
{"formula": "Ca3Al3NbSi2O14", "space_group": "P321", "property": "point defect", "of": {"defect": "interstitial H"}, "method": {"name": "HSE06 supercell at one k-point, with the atoms held where r²SCAN left them after a search in PBEsol, and corrected for its size", "program": "VASP 6.6.1, with our DFT code for the band gap and the permittivities, and pydefect 0.10.1 for the correction"}, "notes": ["Charges from +1 to −1 were calculated, in a supercell of 69 atoms whose images lie 9.4 Å apart. There, at one mean-value k-point, away from Γ, VASP relaxed eleven defect structures with PBEsol, and then, with r²SCAN, the best at each charge that the defect held. A relaxation stops, often at its first step in the second functional, once it is predicted to gain under 4 meV more in the first or 8 meV in the second, and that gain is counted. One that runs out of steps may have up to 50 meV left. The size correction (after Kumagai and Oba) uses a static permittivity of 14.0 to 17.0 by axis.", "Only its likeliest places were calculated, so a lower one may have been missed. Only the nearest neighbours are listed, so longer bonds may be left out.", "The remaining notes are on the crystal's structure and ground state.", "In a wide-gap oxide of Ti, V, Nb, Ta, Mo or W, the gap in r²SCAN is typically 0 to 15% below the measured edge of absorption, by our tests."], "caution": "Some of these results are doubtful; see the notes after them.", "structure": {"cell": {"a": 8.011, "c": 4.911}, "sites": [["Ca", "3e", 0.4232, 0, 0], ["Al", "3f", 0.7435, 0, 0.5], ["Nb", "1a", 0, 0, 0], ["Si", "2d", "1/3", "2/3", 0.4558], ["O", "2d", "1/3", "2/3", 0.7812], ["O", "6g", 0.0905, 0.2269, 0.7579], ["O", "6g", 0.155, 0.6835, 0.3197]], "relaxed_in": "r²SCAN", "starting_structure": "a calculated one from the Materials Cloud three-dimensional crystals database, as copied in the data set Massive Atomic Diversity"}, "values": {"host_band_gap_eV": 5.59, "stable_charges": [1, 0, -1], "transition_levels": [{"charges": "+1/0", "above_valence_band_eV": 4.6, "below_conduction_band_eV": 1.0}, {"charges": "0/-1", "above_valence_band_eV": 4.83, "below_conduction_band_eV": 0.76}]}, "ground_state": {"method": "r²SCAN", "program": "our DFT code", "energy_above_hull_meV_per_atom": 17, "magnetic_order": "none"}, "notes_on_the_results": {"notes": ["VASP then ran HSE06 on three of the defect's structures and on the perfect cell, with the atoms held. Those are the states that were stable in r²SCAN or might become so, and the hybrid hasn't tested any other charge. The valence-band top is the perfect cell's highest level, moved by r²SCAN's step from its k-point to the true top, and the gap of 5.6 eV is HSE06's by our DFT code.", "As the Fermi level rises through the gap, the defect's charge goes from +1 to 0, then −1. (+1/0) lies 4.60 eV above the valence-band top and 1.00 eV below the conduction-band bottom. (0/−1) lies 4.83 eV above the valence-band top and 0.76 eV below the conduction-band bottom.", "Counting from the valence-band top, the study from r²SCAN's energies, in the same gap, has (+1/0) at 4.22 eV; (0/−1) unsettled at 4.99 eV. That study's energy at a charge of 0 isn't plain r²SCAN's, whose self-interaction tends to spread a carrier. The trapped electron's energy is taken from its orbital, as calculated in the same structure without that carrier.", "At a charge of +1, it has 1 O at 1.03 Å. At a charge of 0, with one unpaired electron and 89% of the atoms' spin on one Nb, it has 1 O at 1.08 Å. At a charge of −1, it has 1 Si at 1.63 Å and 1 Ca at 2.17 Å.", "With self-interaction taken out, the study in r²SCAN traps an electron 1.37 eV from the conduction-band bottom, at a charge of 0. Methods can differ by half an eV or more on such a carrier, even on one structure.", "The charge 0 is stable by only 0.12 eV, which is within this method's error, so it may not be stable at all. In the study in r²SCAN, the last electron at a charge of −1 is bound hardly more deeply, if at all, than one that traps itself in the perfect crystal, which gains 0.92 eV with its self-interaction avoided. So it may belong or pass to the host, and that charge may not be stable. In such a compound of Nb, HSE06's gap may be too wide as well as too narrow, and the levels' depths err with it."], "on_the_method": {"known_error": "This sort of defect wasn't checked systematically, but donors' levels deeper than 0.1 eV were 0.3 eV from measured ones on average, and anion vacancies' 0.5 eV."}}, "run_times": {"this_property": ["Our DFT code, r²SCAN single point (23 atoms, 36 k-points): 12 s on 4 vCPUs (AMD EPYC).", "Our DFT code, HSE06 single point with band energies (23 atoms, 36 k-points, bands at 5 k-points): 79 s on 16 vCPUs (AMD EPYC).", "Our DFT code, r²SCAN single point with band energies (23 atoms, 72 k-points, bands at 4 k-points): 16 s on 4 vCPUs (AMD EPYC).", "Our DFT code, r²SCAN DFPT Γ-point phonons, permittivity and Born charges with their ground state (23 atoms, 36 k-points, further k-points of its own for the field's response): 42 s on 16 vCPUs (AMD EPYC).", "pydefect, finite-size charge corrections, 19 runs: 2 to 5 s each on 4 vCPUs, summing to 56 s.", "Its runs, timed or not, include those on the perfect crystal, and the semilocal search for the defect's structures."]}}